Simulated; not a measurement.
{"conductor": "Pt2Al3 (space group P-3m1)", "space_group": "P-3m1 (164)", "shape": "a free-standing wire along [2-1-10]", "atoms_in_the_bare_cut's_repeat": "Al4Pt3", "nominal_diameter_nm_at_r²SCAN's_lattice": 0.58, "series": ["The wires of Pt2Al3 (space group P-3m1) along [2-1-10]"], "about": "The ballistic conductance counts the channels that are open along the current, with the atoms at rest. It's the most that this perfect periodic structure could pass, with ideal contacts, and isn't a resistivity: a real line conducts far less once it's longer than a mean free path, and roughness can scatter its surface's states most.", "method": "Plane-wave PAW DFT in VASP, in r²SCAN, PBEsol, RPBE and PBEsol+SOC, at 450 eV, with the datasets Al and Pt, about 11 Å of vacuum and no dipole correction. The structure is r²SCAN's, and in PBEsol and RPBE it's scaled evenly to that method's own bulk volume, without being relaxed again. PBEsol+SOC adds spin–orbit coupling to PBEsol's converged potential, without further self-consistency. The self-consistent run, which gives the work function, has a Gaussian smearing of 0.06 eV, and k-points that span 60 Å or more. In its fixed potential we took the bands and their slopes at 57 k-points in r²SCAN, on a mesh that is 4 times as fine near the Fermi level. Our own script then continued each level linearly across its cell of that mesh, found the chemical potential at 300 K, and averaged the number of open channels over the electrons' energies. The bulk's values are calculated likewise, along the same direction. The nominal diameter and cross-section are those of a cylinder that holds the conductor's atoms at the bulk's mean volume for an atom. The excess energy is at 0 K, over as much of the bulk crystal as its atoms make, with the rest as Pt metal. That is a lower bound, as the conductor may form a richer compound before it can stand beside that element. 1 fΩ m² is 10⁻¹⁵ Ω m², and one quantum is 77.5 µS.", "structure_found_by": "Of the round cuts of about this diameter through the crystal, we took the one that breaks the fewest bonds for its girth and keeps near the formula, by a count of bonds and not by DFT. It keeps r²SCAN's bulk lattice along its axis, in the shortest repeat. PBEsol relaxed all its atoms, both as cut and from a shaken start with no symmetry. The shaken one ended no lower, to within 4 meV, so r²SCAN then relaxed the other. Longer repeats and other packings weren't searched, so it needn't be the lowest form, and a real wire might reconstruct or break up. r²SCAN's relaxation has 0.1 eV of smearing, and k-points that span 80 Å or more. With those it also tried a start with parallel moments and one with mixed signs. No moment of 0.1 μB stayed that lowers the cell by 3 meV. r²SCAN's final run at that structure had no spin and a conductance along [2-1-10] of 1.45 per fΩ m². Another start ended 10 meV lower, with a largest moment of 0.18 μB and a conductance along [2-1-10] of 1.27 per fΩ m². On k-points that span 150 Å, a new start gained 1.9 meV at best. We then relaxed it once more, from that other start, with those k-points and the final run's smearing, and with each stage taking the last one's density. It then lay 12 meV below the first of those two states. The results are all at this last structure, where the other methods start from its moments, and take a start from larger ones only if it ends over 3 meV lower. Another magnetic order may be lower still.", "tests": "Our sums gave free electrons' exact conductance within 1% in one, two and three dimensions, but they can miscount at a node or a small gap, usually upwards, unless the mesh there is very fine. Several metals' bulk conductances are within about 1% of those that a second code, our DFT code, gave by another method, and CoSi's and CuAl2's within 3%. A finer mesh moved most tested bulks' by at most about 1%. In six wires, of Cu, Ru, Mo, NiAl, CoSi and NbAs, a cutoff of 600 eV, 5 Å more vacuum or denser k-points in the self-consistent run moved r²SCAN's conductance by at most 1.3%, its excess energy by 0.2% and its work function by 0.09 eV (2%). Two other settings matter more. ", "lab_check": "The conductance hasn't been checked against measurements. The work functions missed our check, on 24 clean faces of ten elements, in films of 1.5 nm or more, against Derry, Kern and Worth's recommended values (as arXiv:1902.07811 quotes them). On average r²SCAN's were 0.28 eV (5.9%) off, PBEsol's 0.20 eV (4.2%) and RPBE's 0.41 eV (8.7%), mostly too low, where our mark was 5%. Their changes between faces were 38 to 43% off, against a mark of 35%, though about 89% had the right sign.", "doubts": ["Some of these results are doubtful; see the notes after them."], "results": {"r²SCAN": {"ballistic_conductance_along": {"[2-1-10]": {"in_quanta_of_2e2_over_h": 4.36, "per_area_of_the_cross_section_per_fOhm_m2": 1.27, "the_bulk's_per_fOhm_m2": 0.484, "over_the_bulk's": 2.63, "quanta_with_the_chemical_potential_shifted_by_eV": {"-0.2": 3.3, "-0.1": 3.76, "+0.1": 4.42, "+0.2": 5.32}, "percent_in_the_up_spin": 46, "conductivity_over_the_bulk's_if_all_states_had_one_lifetime": 2.19}}, "density_of_states_at_the_chemical_potential_per_eV_and_atom_of_the_conductor": 0.493, "the_bulk's_density_of_states": 0.167, "work_function_eV": 4.41, "excess_energy_eV_per_atom": 1.254, "excess_energy_per_nominal_surface_J_m2": 1.83, "moments_in_the_atoms'_spheres_muB": {"least": 0.0, "most": 0.2, "sum": 0.4}}, "PBEsol": {"lengths_scaled_by": 0.9989, "ballistic_conductance_along": {"[2-1-10]": {"in_quanta_of_2e2_over_h": 4.99, "per_area_of_the_cross_section_per_fOhm_m2": 1.46, "the_bulk's_per_fOhm_m2": 0.485, "over_the_bulk's": 3.02, "quanta_with_the_chemical_potential_shifted_by_eV": {"-0.2": 3.0, "-0.1": 4.14, "+0.1": 5.36, "+0.2": 4.12}, "conductivity_over_the_bulk's_if_all_states_had_one_lifetime": 1.96}}, "density_of_states_at_the_chemical_potential_per_eV_and_atom_of_the_conductor": 0.829, "the_bulk's_density_of_states": 0.176, "work_function_eV": 4.46, "excess_energy_eV_per_atom": 1.277, "excess_energy_per_nominal_surface_J_m2": 1.87, "moments_in_the_atoms'_spheres_muB": "none"}, "RPBE": {"lengths_scaled_by": 1.0132, "ballistic_conductance_along": {"[2-1-10]": {"in_quanta_of_2e2_over_h": 4.97, "per_area_of_the_cross_section_per_fOhm_m2": 1.42, "the_bulk's_per_fOhm_m2": 0.474, "over_the_bulk's": 2.99, "quanta_with_the_chemical_potential_shifted_by_eV": {"-0.2": 2.95, "-0.1": 4.4, "+0.1": 4.84, "+0.2": 4.05}, "conductivity_over_the_bulk's_if_all_states_had_one_lifetime": 1.91}}, "density_of_states_at_the_chemical_potential_per_eV_and_atom_of_the_conductor": 0.914, "the_bulk's_density_of_states": 0.181, "work_function_eV": 4.33, "excess_energy_eV_per_atom": 1.015, "excess_energy_per_nominal_surface_J_m2": 1.44, "moments_in_the_atoms'_spheres_muB": "none"}, "PBEsol+SOC": {"lengths_scaled_by": 0.9989, "ballistic_conductance_along": {"[2-1-10]": {"in_quanta_of_2e2_over_h": 3.46, "per_area_of_the_cross_section_per_fOhm_m2": 1.02, "the_bulk's_per_fOhm_m2": 0.478, "over_the_bulk's": 2.12, "quanta_with_the_chemical_potential_shifted_by_eV": {"-0.2": 2.43, "-0.1": 3.42, "+0.1": 3.53, "+0.2": 3.96}, "conductivity_over_the_bulk's_if_all_states_had_one_lifetime": 1.12}}, "density_of_states_at_the_chemical_potential_per_eV_and_atom_of_the_conductor": 0.741, "the_bulk's_density_of_states": 0.178}}, "agreement_on_the_conductance_per_area": {"[2-1-10]": {"range_across_methods_as_percent_of_their_mean": 35, "it_is": "above the bulk's in every method"}}, "inside_the_wire": {"about": "In r²SCAN. The shares of the conductance along [2-1-10] weigh each state by its projections on the atoms' spheres, which favour d orbitals.", "a_bond_joins_atoms_of_the_ideal_cut_within_A": 3.09, "percent_of_the_bulk's_bonds_lost": 39, "mean_change_in_a_bond's_length_percent": -2.5, "widest_distance_across_between_nuclei_A": 4.5, "percent_of_atoms_that_lost_a_bond": 100, "percent_of_the_conductance_on_those": 100}, "structure_in_r²SCAN": {"repeat_A": [[4.2083, 0.0, 0.0]], "currents'_directions": {"[2-1-10]": [1.0, 0.0, 0.0]}, "atoms_A": [["Al", 0.0, 2.712, 7.075], ["Pt", 2.104, 4.04, 5.98], ["Pt", 0.0, 5.143, 7.816], ["Al", 2.104, 3.946, 8.674], ["Pt", 2.104, 1.743, 7.785], ["Al", 0.0, 4.868, 5.188], ["Al", 2.104, 6.247, 7.192]], "their_moments_muB": [0.03, 0.07, 0.03, 0.02, 0.2, 0.05, 0.0]}, "notes_on_the_results": {"doubts": ["It has moments in r²SCAN, unlike the bulk in these runs. r²SCAN tends to overestimate a metal's moments, so they may be too large or spurious.", "The methods differ by over half on the largest moment, which is part of their spread.", "In r²SCAN two starts ended in different states of the spins, and this is the lowest that we found."]}, "run_times": ["r²SCAN relaxation of a bulk crystal, in VASP, 4 runs (1 to 5 atoms): 14 to 203 s each on 16 vCPUs (AMD EPYC, Intel Xeon).", "r²SCAN bands of a bulk crystal, in VASP (5 atoms): 246 s on 32 vCPUs (AMD EPYC).", "PBEsol relaxation of a bulk crystal, in VASP, 4 runs (1 to 5 atoms): 8 to 69 s each on 16 vCPUs (AMD EPYC).", "PBEsol bands of a bulk crystal, in VASP (5 atoms): 150 s on 32 vCPUs (Intel Xeon).", "RPBE relaxation of a bulk crystal, in VASP, 4 runs (1 to 5 atoms): 6 to 86 s each on 16 vCPUs (AMD EPYC).", "RPBE bands of a bulk crystal, in VASP (5 atoms): 104 s on 32 vCPUs (AMD EPYC).", "PBEsol bands with spin–orbit coupling of a bulk crystal, in VASP (5 atoms): 819 s on 32 vCPUs (AMD EPYC).", "PBEsol relaxation of a wire, in VASP, 2 runs (7 atoms): 111 to 132 s each on 16 vCPUs (AMD EPYC).", "r²SCAN relaxation of a wire, in VASP (7 atoms): 311 s on 16 vCPUs (AMD EPYC).", "r²SCAN single point of a wire, in VASP, 7 runs (7 atoms): 180 to 693 s each on 16 vCPUs (AMD EPYC, Intel Xeon).", "r²SCAN bands of a wire, in VASP, 2 runs (7 atoms): 492 to 1,443 s each on 16 vCPUs (AMD EPYC, Intel Xeon).", "r²SCAN single point of a bulk crystal, in VASP, 2 runs (1 to 5 atoms): 14 to 490 s each on 16 vCPUs (AMD EPYC).", "PBEsol bands of a wire, in VASP, 2 runs (7 atoms): 158 to 480 s each on 16 vCPUs (AMD EPYC).", "PBEsol single point of a bulk crystal, in VASP, 2 runs (1 to 5 atoms): 10 to 208 s each on 16 vCPUs (AMD EPYC).", "RPBE bands of a wire, in VASP, 2 runs (7 atoms): 220 to 434 s each on 16 vCPUs (AMD EPYC, Intel Xeon).", "RPBE single point of a bulk crystal, in VASP, 2 runs (1 to 5 atoms): 28 to 136 s each on 16 vCPUs (AMD EPYC, Intel Xeon).", "PBEsol bands with spin–orbit coupling of a wire, in VASP, 2 runs (7 atoms): 677 to 796 s each on 16 vCPUs (Intel Xeon).", "r²SCAN relaxation and then bands of a wire, in VASP (7 atoms): 3,168 s on 16 vCPUs (Intel Xeon).", "PBEsol single point of a wire, in VASP (7 atoms): 96 s on 16 vCPUs (AMD EPYC).", "RPBE single point of a wire, in VASP (7 atoms): 135 s on 16 vCPUs (AMD EPYC)."]}